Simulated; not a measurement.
{"material": "amorphous In₇₁Sn₁₈Al₁₁ oxide", "nominal_atomic_percent": {"Al": 4.25, "In": 27.41, "O": 61.39, "Sn": 6.95}, "how_its_cells_were_made": "The learned potential PET-MAD-S 1.6 cooled 6 melts of about 101 atoms (starting temperature 3200 to 3600 K) at 72 to 220 K/ps, with its pressure corrected to DFT's, to 45% of their starting temperature, and then to 300 K in a few ps. VASP, in r²SCAN+rVV10 without spin, then relaxed each glass's atoms and volume at 0 K. Springs kept the hot anions from pairing. So fast a quench leaves more disorder than a real glass has, and the composition may really crystallise or unmix.", "cell": "Number 3 of 6. One cell's values scatter about the glass's.", "atoms_in_the_cell": {"Al": 4, "In": 28, "O": 62, "Sn": 7}, "structure": {"method": "A learned potential's quench, last relaxed in r²SCAN+rVV10 by our DFT code.", "cubic_cell_side_angstrom": 11.0, "positions_angstrom": {"Al": [[9.96, 10.67, 10.74], [3.63, 3.02, 1.08], [10.01, 5.57, 9.25], [8.41, 4.62, 3.51]], "In": [[0.22, 8.97, 5.46], [7.05, 6.01, 8.4], [0.95, 9.26, 2.08], [5.8, 0.23, 7.44], [6.14, 7.78, 5.29], [8.94, 2.38, 8.31], [2.94, 8.99, 7.46], [9.33, 3.56, 0.72], [3.15, 0.67, 9.43], [0.51, 5.83, 1.78], [6.43, 4.11, 5.8], [6.25, 2.89, 2.29], [1.29, 8.16, 10.09], [9.19, 0.58, 2.94], [3.7, 10.74, 1.55], [6.71, 5.77, 0.49], [6.03, 10.79, 4.16], [8.46, 8.16, 10.55], [1.03, 3.46, 9.81], [3.46, 5.8, 10.41], [4.98, 8.56, 9.95], [8.85, 7.89, 3.19], [5.57, 8.15, 2.2], [0.94, 1.61, 1.99], [9.44, 5.95, 5.89], [3.02, 10.47, 4.66], [3.15, 2.97, 6.95], [10.85, 3.06, 5.24]], "O": [[5.42, 9.82, 0.56], [1.65, 10.48, 6.25], [8.99, 4.05, 5.23], [9.7, 10.0, 4.27], [6.99, 8.92, 3.62], [4.51, 4.08, 2.37], [10.11, 0.7, 9.3], [1.9, 6.72, 0.49], [4.38, 10.14, 8.56], [1.82, 8.65, 3.96], [10.58, 1.95, 3.51], [6.89, 9.7, 6.19], [7.9, 6.24, 4.12], [8.06, 1.65, 1.51], [7.62, 4.44, 1.71], [7.77, 0.85, 4.47], [4.08, 8.54, 5.76], [10.06, 9.82, 7.05], [10.36, 8.99, 10.27], [6.8, 7.99, 9.21], [2.5, 4.48, 8.35], [9.04, 6.25, 7.83], [5.58, 5.02, 9.76], [10.2, 7.4, 4.73], [8.26, 10.24, 0.13], [7.04, 3.55, 3.98], [7.99, 3.02, 10.11], [4.51, 2.07, 8.28], [6.3, 6.12, 6.48], [4.85, 6.91, 3.75], [1.71, 1.77, 8.34], [8.43, 6.03, 10.21], [10.54, 7.76, 1.93], [4.63, 0.44, 5.61], [10.35, 3.9, 8.59], [10.0, 4.61, 2.62], [0.53, 6.53, 8.83], [4.54, 3.37, 5.38], [10.22, 1.48, 6.59], [3.05, 1.33, 0.37], [7.52, 7.56, 1.37], [0.3, 4.97, 6.07], [7.69, 1.03, 7.3], [3.11, 5.55, 5.81], [10.61, 10.85, 1.41], [4.94, 6.99, 0.5], [2.76, 3.97, 10.91], [1.62, 7.68, 6.48], [3.31, 7.55, 9.1], [7.0, 3.73, 7.78], [4.41, 9.68, 3.22], [5.62, 0.84, 2.24], [2.02, 0.04, 2.89], [2.48, 2.83, 2.47], [10.72, 5.0, 10.89], [2.35, 9.45, 0.54], [6.28, 0.89, 9.62], [2.11, 5.68, 3.34], [1.96, 2.84, 5.24], [1.66, 10.04, 8.88], [0.02, 2.35, 0.31], [5.32, 2.72, 0.34]], "Sn": [[6.73, 0.45, 0.48], [1.58, 5.83, 7.22], [3.15, 4.02, 3.98], [3.0, 7.12, 4.57], [6.04, 2.98, 9.46], [8.66, 10.84, 5.99], [0.38, 0.25, 7.78]]}}, "density": {"method": "The volume that VASP's r²SCAN+rVV10 gave after the learned potential's quench.", "known_error": "It was 4% from the measured density (root mean square) in 45 oxide glasses and dense films.", "g_per_cm3": 6.42}, "thermal_conductivity": {"method": "Calculated by the harmonic theory of Allen and Feldman, in r²SCAN+rVV10 without spin, by our plane-wave PAW DFT code. That relaxed the cell's atoms again at its volume, to 0.003 eV/Å, and found its force constants by perturbation theory, at 500 eV and Γ. They were interpolated to 4×4×4 wavevectors, with the long-ranged forces of the Born charges. A mode's diffusivity sums its couplings to the others by the heat flux, and we gave that sum's delta function a Gaussian's standard deviation of 1.1 meV, which is four spacings of the lower half of the modes. The modes have Bose–Einstein statistics, and the structure is frozen at every temperature. Anharmonicity, the long free paths of sound waves, any electrons' heat and a film's interfaces are left out.", "known_error": "It usually reads low, and it failed its check on films. For about 55 bulk oxide glasses at room temperature, it gave a median 0.8 of the measured value, and 0.65 to 1.1 for eight in ten. About a quarter of those were measured as diffusivities, which we multiplied by our own heat capacities. For 19 oxide and nitride films the median was 0.8 too, but that range was 0.5 to 1.6, and it predicted the changes between one laboratory's films no better than assuming none. In–Zn and In–Ga–Zn oxides read 0.45 to 0.75, and no oxide of Hf or Zr could be checked. Other temperatures are nearly unchecked, and the cold values can be much lower still, as Si₃N₄'s was at 100 K.", "at_300_k_w_per_m_k": 0.766, "along_x_y_and_z_at_300_k_w_per_m_k": [0.768, 0.72, 0.811], "by_temperature_w_per_m_k": {"100 K": 0.436, "150 K": 0.566, "200 K": 0.658, "250 K": 0.722, "300 K": 0.766, "400 K": 0.82, "500 K": 0.85, "600 K": 0.867}}, "dielectric_response": {"method": "Perturbation theory in r²SCAN+rVV10 by our DFT code, on a shifted 2×2×2 mesh, with the ions' part from the harmonic modes at Γ. One soft mode can dominate that part in a cell.", "known_error": "These weren't themselves checked against measurements. In 356 oxide cells both constants were a median 2% above those of a method in VASP, whose static constant erred by about 25% against measured oxides. That one was 1.6 to 1.8 times too high for five of nine films with much La or Zr, and only 0.4 to 0.6 of the four highest measured constants, those of Nb₂O₅, SrTa₂O₆, LaLuO₃ and a bismuth borate.", "electronic_dielectric_constant": 4.24, "static_dielectric_constant": 14.3, "mean_born_charges_e": {"Al": 2.88, "In": 3.24, "O": -2.1, "Sn": 3.95}}, "notes_on_the_results": {"remarks": ["2 of the 6 melts showed Bragg peaks at first, and ended amorphous only when cooled again, faster."]}, "run_times": ["r²SCAN+rVV10 relaxation, perturbation theory with a field and Allen–Feldman sums in our DFT code (101 atoms): 710 s on 16 vCPUs (AMD EPYC)."]}